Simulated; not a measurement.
{"formula": "BaCrCl4", "space_group": "C2/m", "property": "orbital make-up of the electronic states", "method": {"name": "r²SCAN+U+rVV10 (U = 1 eV on Cr), with Löwdin's projections of the states", "program": "our DFT code", "known_error": "In our tests on eleven compounds of Cr to Ni, VASP's U, which acts on other orbitals than our DFT code's, gave the d states 1 to 9 points more of the valence edge, in one made the lowest empty state another band's, and moved the d states' centre up by up to 0.4 eV and the anion's p down by up to 0.6 in the five where those were compared, while another choice of orbitals often changes a share by 10 to 60% of itself."}, "notes": ["Our DFT code projects the states on free atoms' orbitals, made orthogonal by Löwdin's method, and our own script averages over energy, so counts and shares are approximate.", "A shell's centre is the mean energy of the middle 80% of its filled states, over all its element's atoms, and its marks are the means around their 10% and 90% points. Its count includes its share of the bonds, so a formally empty shell has one too.", "Energies are from the valence-band top, and states are counted down to −17 eV. A shell may have gaps between its marks, so its centre is a mean and needn't be a level. Weight in a distant band can pull a mark far out, and the centre too.", "The U lowers the filled states of the shell that it acts on and raises the empty ones, so these figures depend on its size.", "The shares of the highest filled and the lowest empty state are means over any states that are degenerate with them. Those within 0.3 eV can differ, since a flatter band nearby can outweigh that state.", "The rest of the states lies in shells that aren't named, such as most elements' outer s, or in no orbital, as between the atoms. Most metals' empty p shells aren't projected on, so their neighbours' counts and shares take in part of that weight.", "The empty d shell of Ba is projected on for the shares, and not for the counts.", "The d shell of Ba is wide enough to take in part of the neighbours' states, so its weight in the filled states can be too high.", "These states are calculated without spin–orbit coupling, which would split Ba 5p.", "The remaining notes are on the crystal's structure and ground state.", "In our tests on five chlorides and bromides, the gap in r²SCAN with a U was up to 1.5 eV too narrow.", "r²SCAN+U+rVV10 can choose the wrong magnetic order, or give one to a crystal that really has none."], "caution": "The crystal's structure or ground state is in some doubt; see the notes after the results.", "structure": {"cell": {"a": 7.501, "b": 7.003, "c": 6.826, "beta": 106.29}, "sites": [["Ba", "2a", 0, 0, 0], ["Cr", "2d", 0, 0.5, 0.5], ["Cl", "8j", 0.1691, 0.2615, 0.7237]], "relaxed_in": "r²SCAN+U+rVV10 (U = 1 eV on Cr)", "starting_structure": "a calculated one from the Alexandria database"}, "values": {"filled_shells": {"Ba 5p": {"electrons_per_atom": 6.0, "centre_eV": -11.59, "lower_mark_eV": -11.9, "upper_mark_eV": -11.4}, "Cr 3d": {"electrons_per_atom": 4.6, "centre_eV": -0.98, "lower_mark_eV": -3.5, "upper_mark_eV": -0.1}, "Cl 3p": {"electrons_per_atom": 5.7, "centre_eV": -2.52, "lower_mark_eV": -3.7, "upper_mark_eV": -1.4}}, "shares_within_0.3_eV_of_the_valence_band_top_percent": {"Cr 3d": 78, "Cl 3p": 18, "Ba 5d": 1, "the rest": 4}, "shares_within_0.3_eV_of_the_conduction_band_bottom_percent": {"Cr 3d": 67, "Cl 3p": 23, "Ba 5d": 3, "the rest": 7}, "shares_of_the_highest_filled_state_percent": {"Cr 3d": 80, "Cl 3p": 13, "the rest": 7}, "shares_of_the_lowest_empty_state_percent": {"Cr 3d": 68, "Cl 3p": 20, "Ba 5d": 4, "the rest": 8}}, "ground_state": {"method": "r²SCAN+U+rVV10", "program": "our DFT code", "energy_above_hull_meV_per_atom": 57, "magnetic_order": "antiferromagnetic"}, "notes_on_the_results": {"notes": ["The highest energy at which Ba 5p holds most of the states is −11.37 eV, and the next band begins 6.95 eV above that.", "The remaining notes are on the crystal's structure and ground state.", "The electrons with a U may settle in several states, and this is the lowest that a search found in this cell."]}, "run_times": {"this_property": ["Our DFT code, r²SCAN+U+rVV10 single point with density of states, 2 runs (12 atoms, 4×4×4 k-mesh, 648-point k-mesh for the density of states, spin-polarised): 86 s to 1.8 min each on 16 vCPUs (Intel Xeon).", "Of these, the runs added for the analysis of the shells (methods run: r²SCAN+U+rVV10) used 28 vCPU-minutes.", "Of these, the runs added for the analysis of the band edges (methods run: r²SCAN+U+rVV10) used 23 vCPU-minutes.", "A calculation may also rest on runs that weren't added for it."]}}